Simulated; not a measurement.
{"formula": "Ru2TaSi", "space_group": "I4/mmm", "property": "relaxed structure and formation energy", "method": {"name": "r²SCAN", "program": "dft", "known_error": "On alloys and other crystals with few anions or none in our tests, it missed measured formation enthalpies by 0.05 eV per atom and volumes by 1.5% on average. Its competing phases and elements may have used any of our builds. Put on one zero, their energies agreed within 0.13 meV per atom in nine of ten, but about one magnetic run in fifty ended in another state."}, "notes": ["A learned potential took the relaxation's first steps, and DFT finished it. No distortion of lower symmetry was looked for, except any that an order of spins or orbitals brings, so the crystal may be unstable against one.", "The values with spin–orbit coupling rest on a further run, with no atom moved. All the others leave it out.", "The hull is built from a list of measured and predicted phases of these elements, in the same method. Most of those were relaxed by a learned potential and then loosely by DFT, which in a few left the potential's cell as it was.", "In our tests the cohesive energies of 22 transition metals missed by 0.4 eV per atom on average, and a compound carries its elements' errors in proportion.", "The states at the Fermi level are averaged over about 0.1 eV.", "The formation energy is relative to hcp Ru, bcc Ta and diamond Si."], "structure": {"cell": {"a": 4.126, "c": 6.664}, "sites": [["Ru", "4d", 0, 0.5, 0.25], ["Ta", "2a", 0, 0, 0], ["Si", "2b", 0, 0, 0.5]], "relaxed_in": "r²SCAN", "before_relaxation": {"source": "a calculated one from the Materials Project", "space_group": "Fm-3m", "cell": {"a": 6.148}, "sites": [["Ru", "8c", 0.25, 0.25, 0.25], ["Ta", "4a", 0, 0, 0], ["Si", "4b", 0.5, 0.5, 0.5]]}}, "values": {"formation_energy_eV_per_atom": -0.559, "energy_above_hull_meV_per_atom": 42, "cohesive_energy_eV_per_atom": 6.86, "band_gap_eV": 0.0, "states_at_fermi_level_per_eV_per_atom": 0.37, "unenhanced_sommerfeld_coefficient_mJ_per_K2_per_mol_of_atoms": 0.88, "density_g_per_cm3": 12.03, "volume_Å3_per_atom": 14.18, "magnetic_order": "none", "formation_energy_with_spin_orbit_eV_per_atom": -0.561, "band_gap_with_spin_orbit_eV": 0.0, "states_at_fermi_level_with_spin_orbit_per_eV_per_atom": 0.38, "dimensions_of_bonding": 3, "is_polar": false, "nearest_neighbours_Å": {"Ru–Si": 2.65, "Ru–Ta": 2.65}, "neighbours": {"Ru": "4 Ta at 2.65 Å, 4 Si at 2.65 Å and 4 Ru at 2.92 Å", "Ta": "8 Ru at 2.65 Å and 4 Si at 2.92 Å", "Si": "8 Ru at 2.65 Å and 4 Ta at 2.92 Å"}, "lowest_mixture_of_other_formulas": [{"formula": "Ta2Ru5Si", "space_group": "Pbam", "share_of_atoms": 0.5, "formation_energy_eV_per_atom": -0.505, "structure_is_by_analogy": true}, {"formula": "TaRuSi", "space_group": "Pnma", "share_of_atoms": 0.375, "formation_energy_eV_per_atom": -0.709, "structure_is_by_analogy": true}, {"formula": "RuSi", "space_group": "P2_13", "share_of_atoms": 0.125, "formation_energy_eV_per_atom": -0.66, "structure_is_from": "the Materials Project"}], "energy_above_that_mixture_meV_per_atom": 42}, "notes_on_the_results": {"notes": ["The crystal's relaxation began in space group Fm-3m with 4 atoms in the primitive cell, and didn't keep that symmetry.", "Another structure of this formula, one from the Materials Project in space group Fm-3m, lies 34 meV per atom above the crystal.", "The relaxed crystal is itself among the listed phases, one from OQMD.", "No lower state came from starting with parallel or opposed spins."]}, "run_times": {"relaxation_and_ground_state": ["The learned potential PET-MAD, first guess at the structure, which DFT may not use (4 atoms): 24 s on 4 vCPUs (Intel Xeon).", "r²SCAN single point, 8 runs: from 5 s (4 atoms, 8×8×8 k-mesh, light settings) to 39 s (16 atoms, 128 k-points, spin-polarised, light settings) on 4 vCPUs (Intel Xeon), summing to 1.9 min.", "r²SCAN single point, 2 runs (8 atoms, 2,048 k-points, spin-polarised): 26 to 49 s each on 16 vCPUs (Intel Xeon).", "r²SCAN relaxation, 3 runs: from 10 s (4 atoms, 9×9×9 k-mesh, 5 steps) to 16 s (8 atoms, 384 k-points, 2 steps) on 4 vCPUs (Intel Xeon), summing to 37 s.", "r²SCAN relaxation, 5 runs (spin-polarised): from 7 s (4 atoms, 16×16×16 k-mesh, 4 steps) to 28 s (8 atoms, 2,048 k-points, 4 steps) on 16 vCPUs (Intel Xeon), summing to 1.7 min.", "r²SCAN single point, 2 runs (spin-polarised, light settings): 13 s (4 atoms, 8×8×8 k-mesh) and 17 s (8 atoms, 256 k-points) on 4 vCPUs (Intel Xeon).", "r²SCAN single point, 11 runs: from 5 s to 38 s (both of those: 4 atoms, 600 k-points, spin-polarised, light settings) on 4 vCPUs (Intel Xeon), summing to 2.5 min.", "r²SCAN relaxation, 2 runs (4 atoms): 6 s (9×9×9 k-mesh, 3 steps) and 1.9 min (3,888 k-points, 4 steps) on 4 vCPUs (Intel Xeon).", "r²SCAN single point with band energies (4 atoms, 800 k-points, bands at 336 k-points): 18 s on 4 vCPUs (Intel Xeon).", "r²SCAN single point with density of states (4 atoms, 14×14×14 k-mesh): 22 s on 4 vCPUs (Intel Xeon).", "r²SCAN+SOC single point with density of states (4 atoms, 14×14×14 k-mesh): 30 s on 4 vCPUs (Intel Xeon).", "Together these used 83 vCPU-minutes."]}}